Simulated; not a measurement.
{"formula": "Hf2ZrCoIr2Al3", "space_group": "Amm2", "property": "Bader charges", "method": {"name": "r²SCAN, with Bader's analysis of the density", "program": "our DFT code", "known_error": "In our tests on over 100 crystals, our DFT code's and VASP's mean charges of an element differed by 0.01 e in the median, and by about 0.3 e at most, in perchlorates, where our DFT code's match a calculation with all the electrons."}, "notes": ["A Bader charge is not an oxidation state: in a salt it's usually smaller, and in an alloy it also counts how the atoms share the space.", "Our own script averages the atoms' charges, and gives any maximum of the density on a bond between two like atoms of a non-metal or metalloid to those atoms.", "Electrons between the atoms, as in an electride, count as an atom's unless the density has a maximum there.", "The values leave out spin–orbit coupling.", "The remaining notes are on the crystal's structure and ground state.", "r²SCAN puts the magnetic metals Cr, Fe and Co too low in energy beside many of their compounds, so one that has been made can seem unstable, most of all where that element is among its competing phases.", "r²SCAN can give a metal moments that are too large, or that the real one lacks, and can choose the wrong order."], "structure": {"cell": {"a": 3.285, "b": 12.552, "c": 7.215}, "sites": [["Hf", "4d", 0, 0.1975, 0], ["Zr", "2a", 0, 0, 0.406], ["Co", "2a", 0, 0, 0.8021], ["Ir", "4e", 0.5, 0.1679, 0.3017], ["Al", "2b", 0.5, 0, 0.0566], ["Al", "4e", 0.5, 0.1282, 0.6756]], "relaxed_in": "r²SCAN", "starting_structure": "a calculated one from the Open Quantum Materials Database"}, "values": {"mean_charges_e": {"Hf": 1.65, "Zr": 1.61, "Co": -3.01, "Ir": -2.99, "Al": 1.37}, "mean_basin_volumes_Å3": {"Hf": 13.3, "Zr": 13.4, "Co": 25.0, "Ir": 28.1, "Al": 9.1}}, "ground_state": {"method": "r²SCAN", "program": "our DFT code", "energy_above_hull_meV_per_atom": 37, "magnetic_order": "ferromagnetic"}, "run_times": {"this_property": ["Our DFT code, r²SCAN single point with Bader charges (9 atoms, 600 k-points, spin-polarised): 53 s on 16 vCPUs (AMD EPYC)."]}}